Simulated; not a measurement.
{"formula": "LiCdPO4", "space_group": "Pna2_1", "property": "shifts of the vibrations at Γ with pressure", "method": {"name": "harmonic modes at Γ, from force constants by perturbation theory in r²SCAN, in cells with 2% less and more volume, with the shape and atoms relaxed", "program": "The DFT code, with our own scripts for the modes and their slopes", "known_error": "In our tests on 14 insulators without moments, half of 62 measured slopes, all under 10 cm⁻¹ per GPa, were met within 0.4, and nine in ten within 1.1."}, "notes": ["A Grüneisen parameter is −d ln ν/d ln V, and a slope is that times the frequency over the bulk modulus, both at zero pressure and 0 K.", "In our tests, two codes' Grüneisen parameters differed by up to 0.15 for lines above 170 cm⁻¹, and mostly by up to 0.4 for those from 90 to 150, and none under 90 was compared. For a line near 90 cm⁻¹ that pressure softens fast, they were −5.9 and −4.4.", "Polar modes are taken at their transverse frequencies.", "The remaining notes are on the crystal's structure and ground state.", "The gap in r²SCAN is typically 20 to 30% too narrow, by our tests."], "caution": "Some of these results are doubtful; see the notes after them.", "values": {"highest_mode_slope_cm-1_per_GPa": 3.4, "highest_mode_gruneisen_parameter": 0.23, "least_gruneisen_parameter_of_modes_from_50_cm-1": null, "modes": [{"frequency_cm-1": 65, "symmetry": "A1", "allowed_in": "Raman and infrared", "gruneisen_parameter": null, "slope_cm-1_per_GPa": null, "kinetic_energy_and_motion": "Cd 53%, O 27%"}, {"frequency_cm-1": 72, "symmetry": "A2", "allowed_in": "Raman", "gruneisen_parameter": -2.5, "slope_cm-1_per_GPa": -2.4, "kinetic_energy_and_motion": "O 37%, Cd 36%, P 21%; shifts PO₄ groups"}, {"frequency_cm-1": 77, "symmetry": "B2", "allowed_in": "Raman and infrared", "gruneisen_parameter": 1.1, "slope_cm-1_per_GPa": 1.1, "kinetic_energy_and_motion": "Cd 83%"}, {"frequency_cm-1": 93, "symmetry": "A1", "allowed_in": "Raman and infrared", "gruneisen_parameter": 0.2, "slope_cm-1_per_GPa": 0.3, "kinetic_energy_and_motion": "Cd 83%"}, {"frequency_cm-1": 94, "symmetry": "A2", "allowed_in": "Raman", "gruneisen_parameter": -0.1, "slope_cm-1_per_GPa": -0.1, "kinetic_energy_and_motion": "Cd 83%"}, {"frequency_cm-1": 111, "symmetry": "B1", "allowed_in": "Raman and infrared", "gruneisen_parameter": 1.0, "slope_cm-1_per_GPa": 1.5, "kinetic_energy_and_motion": "Cd 53%, O 27%"}, {"frequency_cm-1": 115, "symmetry": "B2", "allowed_in": "Raman and infrared", "gruneisen_parameter": 0.6, "slope_cm-1_per_GPa": 1.0, "kinetic_energy_and_motion": "Cd 88%"}, {"frequency_cm-1": 118, "symmetry": "A2", "allowed_in": "Raman", "gruneisen_parameter": -2.9, "slope_cm-1_per_GPa": -4.4, "kinetic_energy_and_motion": "Cd 41%, O 28%, Li 28%"}, {"frequency_cm-1": 120, "symmetry": "B1", "allowed_in": "Raman and infrared", "gruneisen_parameter": 1.4, "slope_cm-1_per_GPa": 2.1, "kinetic_energy_and_motion": "Cd 69%, O 18%"}, {"frequency_cm-1": 121, "symmetry": "A1", "allowed_in": "Raman and infrared", "gruneisen_parameter": -5.5, "slope_cm-1_per_GPa": -8.7, "kinetic_energy_and_motion": "Cd 41%, O 32%, Li 20%"}, {"frequency_cm-1": 123, "symmetry": "B1", "allowed_in": "Raman and infrared", "gruneisen_parameter": 0.7, "slope_cm-1_per_GPa": 1.1, "kinetic_energy_and_motion": "Cd 57%, O 24%, P 16%"}, {"frequency_cm-1": 130, "symmetry": "A2", "allowed_in": "Raman", "gruneisen_parameter": -2.7, "slope_cm-1_per_GPa": -4.5, "kinetic_energy_and_motion": "Cd 36%, O 34%, Li 18%"}, {"frequency_cm-1": 139, "symmetry": "B2", "allowed_in": "Raman and infrared", "gruneisen_parameter": 2.9, "slope_cm-1_per_GPa": 5.3, "kinetic_energy_and_motion": "O 97%; turns PO₄ groups"}, {"frequency_cm-1": 144, "symmetry": "B1", "allowed_in": "Raman and infrared", "gruneisen_parameter": 2.9, "slope_cm-1_per_GPa": 5.4, "kinetic_energy_and_motion": "O 93%; turns PO₄ groups"}, {"frequency_cm-1": 147, "symmetry": "B2", "allowed_in": "Raman and infrared", "gruneisen_parameter": 0.8, "slope_cm-1_per_GPa": 1.6, "kinetic_energy_and_motion": "Cd 39%, O 36%, P 20%; shifts PO₄ groups"}, {"frequency_cm-1": 158, "symmetry": "A1", "allowed_in": "Raman and infrared", "gruneisen_parameter": -0.6, "slope_cm-1_per_GPa": -1.2, "kinetic_energy_and_motion": "O 36%, Li 29%, Cd 29%"}, {"frequency_cm-1": 160, "symmetry": "A2", "allowed_in": "Raman", "gruneisen_parameter": 0.5, "slope_cm-1_per_GPa": 1.1, "kinetic_energy_and_motion": "O 38%, Cd 31%, Li 22%"}, {"frequency_cm-1": 185, "symmetry": "A1", "allowed_in": "Raman and infrared", "gruneisen_parameter": 1.53, "slope_cm-1_per_GPa": 3.7, "kinetic_energy_and_motion": "O 77%"}, {"frequency_cm-1": 186, "symmetry": "A2", "allowed_in": "Raman", "gruneisen_parameter": 1.59, "slope_cm-1_per_GPa": 3.8, "kinetic_energy_and_motion": "O 90%; turns PO₄ groups"}, {"frequency_cm-1": 186, "symmetry": "B2", "allowed_in": "Raman and infrared", "gruneisen_parameter": 0.84, "slope_cm-1_per_GPa": 2.0, "kinetic_energy_and_motion": "O 70%, P 18%"}, {"frequency_cm-1": 202, "symmetry": "B1", "allowed_in": "Raman and infrared", "gruneisen_parameter": 0.8, "slope_cm-1_per_GPa": 2.1, "kinetic_energy_and_motion": "O 72%"}, {"frequency_cm-1": 204, "symmetry": "A1", "allowed_in": "Raman and infrared", "gruneisen_parameter": -1.06, "slope_cm-1_per_GPa": -2.8, "kinetic_energy_and_motion": "O 61%, Li 24%"}, {"frequency_cm-1": 209, "symmetry": "A2", "allowed_in": "Raman", "gruneisen_parameter": null, "slope_cm-1_per_GPa": null, "kinetic_energy_and_motion": "O 53%, P 18%, Li 16%; shifts PO₄ groups"}, {"frequency_cm-1": 215, "symmetry": "B1", "allowed_in": "Raman and infrared", "gruneisen_parameter": 1.25, "slope_cm-1_per_GPa": 3.5, "kinetic_energy_and_motion": "O 48%, Cd 33%, P 18%; shifts PO₄ groups"}, {"frequency_cm-1": 215, "symmetry": "B2", "allowed_in": "Raman and infrared", "gruneisen_parameter": 1.56, "slope_cm-1_per_GPa": 4.4, "kinetic_energy_and_motion": "O 53%, P 23%; shifts PO₄ groups"}, {"frequency_cm-1": 226, "symmetry": "A1", "allowed_in": "Raman and infrared", "gruneisen_parameter": 1.27, "slope_cm-1_per_GPa": 3.7, "kinetic_energy_and_motion": "O 66%"}, {"frequency_cm-1": 235, "symmetry": "B2", "allowed_in": "Raman and infrared", "gruneisen_parameter": -1.97, "slope_cm-1_per_GPa": -6.0, "kinetic_energy_and_motion": "O 48%, Li 44%"}, {"frequency_cm-1": 241, "symmetry": "A1", "allowed_in": "Raman and infrared", "gruneisen_parameter": 2.44, "slope_cm-1_per_GPa": 7.7, "kinetic_energy_and_motion": "O 42%, Li 32%, P 16%"}, {"frequency_cm-1": 244, "symmetry": "A2", "allowed_in": "Raman", "gruneisen_parameter": 2.8, "slope_cm-1_per_GPa": 8.9, "kinetic_energy_and_motion": "Li 58%, O 24%"}, {"frequency_cm-1": 248, "symmetry": "B1", "allowed_in": "Raman and infrared", "gruneisen_parameter": -0.76, "slope_cm-1_per_GPa": -2.5, "kinetic_energy_and_motion": "O 49%, Li 35%"}, {"frequency_cm-1": 254, "symmetry": "A2", "allowed_in": "Raman", "gruneisen_parameter": 1.36, "slope_cm-1_per_GPa": 4.5, "kinetic_energy_and_motion": "O 34%, Li 27%, Cd 21%"}, {"frequency_cm-1": 254, "symmetry": "A1", "allowed_in": "Raman and infrared", "gruneisen_parameter": 1.93, "slope_cm-1_per_GPa": 6.4, "kinetic_energy_and_motion": "Li 55%, O 37%"}, {"frequency_cm-1": 267, "symmetry": "B1", "allowed_in": "Raman and infrared", "gruneisen_parameter": 2.73, "slope_cm-1_per_GPa": 9.5, "kinetic_energy_and_motion": "Li 66%, O 31%"}, {"frequency_cm-1": 271, "symmetry": "A2", "allowed_in": "Raman", "gruneisen_parameter": 2.0, "slope_cm-1_per_GPa": 7.0, "kinetic_energy_and_motion": "O 77%; turns PO₄ groups"}, {"frequency_cm-1": 272, "symmetry": "B1", "allowed_in": "Raman and infrared", "gruneisen_parameter": 1.12, "slope_cm-1_per_GPa": 4.0, "kinetic_energy_and_motion": "O 78%; turns PO₄ groups"}, {"frequency_cm-1": 291, "symmetry": "B2", "allowed_in": "Raman and infrared", "gruneisen_parameter": 2.49, "slope_cm-1_per_GPa": 9.5, "kinetic_energy_and_motion": "Li 61%, O 21%"}, {"frequency_cm-1": 298, "symmetry": "B2", "allowed_in": "Raman and infrared", "gruneisen_parameter": 1.34, "slope_cm-1_per_GPa": 5.2, "kinetic_energy_and_motion": "O 83%; stretches Cd–O"}, {"frequency_cm-1": 301, "symmetry": "A2", "allowed_in": "Raman", "gruneisen_parameter": 1.23, "slope_cm-1_per_GPa": 4.8, "kinetic_energy_and_motion": "O 73%, Li 16%; turns PO₄ groups"}, {"frequency_cm-1": 323, "symmetry": "A1", "allowed_in": "Raman and infrared", "gruneisen_parameter": 1.21, "slope_cm-1_per_GPa": 5.1, "kinetic_energy_and_motion": "O 83%; turns PO₄ groups"}, {"frequency_cm-1": 331, "symmetry": "B1", "allowed_in": "Raman and infrared", "gruneisen_parameter": 0.12, "slope_cm-1_per_GPa": 0.5, "kinetic_energy_and_motion": "Li 65%, O 32%"}, {"frequency_cm-1": 332, "symmetry": "B2", "allowed_in": "Raman and infrared", "gruneisen_parameter": -0.07, "slope_cm-1_per_GPa": -0.3, "kinetic_energy_and_motion": "Li 59%, O 37%"}, {"frequency_cm-1": 409, "symmetry": "B1", "allowed_in": "Raman and infrared", "gruneisen_parameter": 0.45, "slope_cm-1_per_GPa": 2.4, "kinetic_energy_and_motion": "O 98%; bends PO₄ groups"}, {"frequency_cm-1": 416, "symmetry": "A1", "allowed_in": "Raman and infrared", "gruneisen_parameter": 2.77, "slope_cm-1_per_GPa": 15.0, "kinetic_energy_and_motion": "Li 72%, O 27%"}, {"frequency_cm-1": 417, "symmetry": "A2", "allowed_in": "Raman", "gruneisen_parameter": 2.63, "slope_cm-1_per_GPa": 14.3, "kinetic_energy_and_motion": "Li 66%, O 33%"}, {"frequency_cm-1": 424, "symmetry": "B2", "allowed_in": "Raman and infrared", "gruneisen_parameter": 0.76, "slope_cm-1_per_GPa": 4.2, "kinetic_energy_and_motion": "O 97%; bends PO₄ groups"}, {"frequency_cm-1": 427, "symmetry": "A2", "allowed_in": "Raman", "gruneisen_parameter": 0.47, "slope_cm-1_per_GPa": 2.6, "kinetic_energy_and_motion": "O 86%; bends PO₄ groups"}, {"frequency_cm-1": 437, "symmetry": "A2", "allowed_in": "Raman", "gruneisen_parameter": 0.5, "slope_cm-1_per_GPa": 2.9, "kinetic_energy_and_motion": "O 91%; bends PO₄ groups"}, {"frequency_cm-1": 438, "symmetry": "A1", "allowed_in": "Raman and infrared", "gruneisen_parameter": 0.68, "slope_cm-1_per_GPa": 3.9, "kinetic_energy_and_motion": "O 84%, Li 15%; bends PO₄ groups"}, {"frequency_cm-1": 440, "symmetry": "A1", "allowed_in": "Raman and infrared", "gruneisen_parameter": 0.5, "slope_cm-1_per_GPa": 2.9, "kinetic_energy_and_motion": "O 98%; bends PO₄ groups"}, {"frequency_cm-1": 455, "symmetry": "B2", "allowed_in": "Raman and infrared", "gruneisen_parameter": 1.39, "slope_cm-1_per_GPa": 8.3, "kinetic_energy_and_motion": "O 68%, Li 31%; bends PO₄ groups"}, {"frequency_cm-1": 457, "symmetry": "B1", "allowed_in": "Raman and infrared", "gruneisen_parameter": 2.26, "slope_cm-1_per_GPa": 13.4, "kinetic_energy_and_motion": "Li 82%, O 16%"}, {"frequency_cm-1": 479, "symmetry": "B1", "allowed_in": "Raman and infrared", "gruneisen_parameter": 0.66, "slope_cm-1_per_GPa": 4.1, "kinetic_energy_and_motion": "O 97%; bends PO₄ groups"}, {"frequency_cm-1": 482, "symmetry": "B2", "allowed_in": "Raman and infrared", "gruneisen_parameter": 1.28, "slope_cm-1_per_GPa": 8.0, "kinetic_energy_and_motion": "Li 52%, O 46%"}, {"frequency_cm-1": 542, "symmetry": "A1", "allowed_in": "Raman and infrared", "gruneisen_parameter": 0.24, "slope_cm-1_per_GPa": 1.7, "kinetic_energy_and_motion": "O 65%, P 25%; bends PO₄ groups"}, {"frequency_cm-1": 545, "symmetry": "A2", "allowed_in": "Raman", "gruneisen_parameter": 0.29, "slope_cm-1_per_GPa": 2.0, "kinetic_energy_and_motion": "O 65%, P 24%; bends PO₄ groups"}, {"frequency_cm-1": 558, "symmetry": "B1", "allowed_in": "Raman and infrared", "gruneisen_parameter": 0.29, "slope_cm-1_per_GPa": 2.1, "kinetic_energy_and_motion": "O 69%, P 25%; bends PO₄ groups"}, {"frequency_cm-1": 561, "symmetry": "A1", "allowed_in": "Raman and infrared", "gruneisen_parameter": 0.14, "slope_cm-1_per_GPa": 1.1, "kinetic_energy_and_motion": "O 78%, P 22%; bends PO₄ groups"}, {"frequency_cm-1": 562, "symmetry": "B2", "allowed_in": "Raman and infrared", "gruneisen_parameter": 0.29, "slope_cm-1_per_GPa": 2.1, "kinetic_energy_and_motion": "O 78%, P 17%; bends PO₄ groups"}, {"frequency_cm-1": 572, "symmetry": "B2", "allowed_in": "Raman and infrared", "gruneisen_parameter": 0.23, "slope_cm-1_per_GPa": 1.7, "kinetic_energy_and_motion": "O 79%, P 20%; bends PO₄ groups"}, {"frequency_cm-1": 573, "symmetry": "A2", "allowed_in": "Raman", "gruneisen_parameter": 0.16, "slope_cm-1_per_GPa": 1.2, "kinetic_energy_and_motion": "O 80%, P 19%; bends PO₄ groups"}, {"frequency_cm-1": 574, "symmetry": "B1", "allowed_in": "Raman and infrared", "gruneisen_parameter": 0.28, "slope_cm-1_per_GPa": 2.1, "kinetic_energy_and_motion": "O 79%, P 20%; bends PO₄ groups"}, {"frequency_cm-1": 611, "symmetry": "A1", "allowed_in": "Raman and infrared", "gruneisen_parameter": 0.38, "slope_cm-1_per_GPa": 3.0, "kinetic_energy_and_motion": "O 76%, P 23%; bends PO₄ groups"}, {"frequency_cm-1": 617, "symmetry": "B2", "allowed_in": "Raman and infrared", "gruneisen_parameter": 0.47, "slope_cm-1_per_GPa": 3.8, "kinetic_energy_and_motion": "O 68%, P 22%; bends PO₄ groups"}, {"frequency_cm-1": 619, "symmetry": "B1", "allowed_in": "Raman and infrared", "gruneisen_parameter": 0.4, "slope_cm-1_per_GPa": 3.2, "kinetic_energy_and_motion": "O 68%, P 22%; bends PO₄ groups"}, {"frequency_cm-1": 620, "symmetry": "A2", "allowed_in": "Raman", "gruneisen_parameter": 0.4, "slope_cm-1_per_GPa": 3.2, "kinetic_energy_and_motion": "O 78%, P 22%; bends PO₄ groups"}, {"frequency_cm-1": 933, "symmetry": "B1", "allowed_in": "Raman and infrared", "gruneisen_parameter": 0.35, "slope_cm-1_per_GPa": 4.2, "kinetic_energy_and_motion": "O 99%; stretches P–O symmetrically"}, {"frequency_cm-1": 933, "symmetry": "B2", "allowed_in": "Raman and infrared", "gruneisen_parameter": 0.36, "slope_cm-1_per_GPa": 4.4, "kinetic_energy_and_motion": "O 98%; stretches P–O symmetrically"}, {"frequency_cm-1": 937, "symmetry": "A1", "allowed_in": "Raman and infrared", "gruneisen_parameter": 0.44, "slope_cm-1_per_GPa": 5.4, "kinetic_energy_and_motion": "O 77%, P 23%; stretches P–O"}, {"frequency_cm-1": 938, "symmetry": "A2", "allowed_in": "Raman", "gruneisen_parameter": 0.36, "slope_cm-1_per_GPa": 4.4, "kinetic_energy_and_motion": "O 99%; stretches P–O symmetrically"}, {"frequency_cm-1": 939, "symmetry": "A1", "allowed_in": "Raman and infrared", "gruneisen_parameter": 0.36, "slope_cm-1_per_GPa": 4.4, "kinetic_energy_and_motion": "O 80%, P 19%; stretches P–O"}, {"frequency_cm-1": 944, "symmetry": "B2", "allowed_in": "Raman and infrared", "gruneisen_parameter": 0.43, "slope_cm-1_per_GPa": 5.3, "kinetic_energy_and_motion": "O 58%, P 42%; stretches P–O antisymmetrically"}, {"frequency_cm-1": 975, "symmetry": "A2", "allowed_in": "Raman", "gruneisen_parameter": 0.43, "slope_cm-1_per_GPa": 5.4, "kinetic_energy_and_motion": "O 58%, P 41%; stretches P–O antisymmetrically"}, {"frequency_cm-1": 982, "symmetry": "B1", "allowed_in": "Raman and infrared", "gruneisen_parameter": 0.44, "slope_cm-1_per_GPa": 5.6, "kinetic_energy_and_motion": "O 57%, P 43%; stretches P–O antisymmetrically"}, {"frequency_cm-1": 985, "symmetry": "A1", "allowed_in": "Raman and infrared", "gruneisen_parameter": 0.3, "slope_cm-1_per_GPa": 3.9, "kinetic_energy_and_motion": "O 58%, P 42%; stretches P–O antisymmetrically"}, {"frequency_cm-1": 998, "symmetry": "A2", "allowed_in": "Raman", "gruneisen_parameter": 0.29, "slope_cm-1_per_GPa": 3.7, "kinetic_energy_and_motion": "O 57%, P 42%; stretches P–O antisymmetrically"}, {"frequency_cm-1": 1017, "symmetry": "B1", "allowed_in": "Raman and infrared", "gruneisen_parameter": 0.33, "slope_cm-1_per_GPa": 4.3, "kinetic_energy_and_motion": "O 58%, P 41%; stretches P–O antisymmetrically"}, {"frequency_cm-1": 1059, "symmetry": "B2", "allowed_in": "Raman and infrared", "gruneisen_parameter": 0.34, "slope_cm-1_per_GPa": 4.8, "kinetic_energy_and_motion": "O 57%, P 43%; stretches P–O antisymmetrically"}, {"frequency_cm-1": 1065, "symmetry": "A1", "allowed_in": "Raman and infrared", "gruneisen_parameter": 0.27, "slope_cm-1_per_GPa": 3.7, "kinetic_energy_and_motion": "O 57%, P 43%; stretches P–O antisymmetrically"}, {"frequency_cm-1": 1076, "symmetry": "A2", "allowed_in": "Raman", "gruneisen_parameter": 0.25, "slope_cm-1_per_GPa": 3.6, "kinetic_energy_and_motion": "O 57%, P 43%; stretches P–O antisymmetrically"}, {"frequency_cm-1": 1089, "symmetry": "B1", "allowed_in": "Raman and infrared", "gruneisen_parameter": 0.25, "slope_cm-1_per_GPa": 3.5, "kinetic_energy_and_motion": "O 55%, P 45%; stretches P–O antisymmetrically"}, {"frequency_cm-1": 1121, "symmetry": "B2", "allowed_in": "Raman and infrared", "gruneisen_parameter": 0.23, "slope_cm-1_per_GPa": 3.4, "kinetic_energy_and_motion": "O 56%, P 43%; stretches P–O antisymmetrically"}], "bulk_modulus_GPa": 77, "percent_change_of_axes_for_1_percent_of_volume": {"a": 0.35, "b": 0.45, "c": 0.2}}, "structure": {"cell": {"a": 10.711, "b": 4.8, "c": 6.305}, "sites": [["Li", "4a", 0.0066, 0.0278, 0], ["Cd", "4a", 0.2166, 0.5489, 0.2638], ["P", "4a", 0.0874, 0.6082, 0.7682], ["O", "4a", 0.0462, 0.2706, 0.2658], ["O", "4a", 0.0917, 0.291, 0.7742], ["O", "4a", 0.1541, 0.7445, 0.9621], ["O", "4a", 0.1542, 0.7349, 0.5707]], "relaxed_in": "r²SCAN", "starting_structure": "a measured one from the Crystallography Open Database"}, "ground_state": {"method": "r²SCAN", "program": "dft", "energy_above_hull_meV_per_atom": 0, "magnetic_order": "none"}, "notes_on_the_results": {"notes": ["The lines at 65 and 209 cm⁻¹ move too unevenly on the two sides to have a single slope. Squeezing and stretching give Grüneisen parameters of 0.94 and −2.84 at 65 cm⁻¹; −1.75 and −0.87 at 209 cm⁻¹. Any other figure for such a line is the mean of the two sides', and counts as no value.", "A separate calculation of its harmonic spectrum, by frozen waves, found no imaginary mode at its own wavevectors."]}, "run_times": {"this_property": ["r²SCAN relaxation in a fixed cell, 6 runs (28 atoms, 120 k-points): from 19 s (1 step) to 36 s (5 steps) on 16 vCPUs (AMD EPYC), summing to 2.9 min.", "r²SCAN DFPT Γ-point phonons with their ground state, 3 runs (28 atoms, 36 k-points): 86 s to 1.9 min each on 16 vCPUs, summing to 5.1 min.", "Together these used 2.1 vCPU-hours."]}}